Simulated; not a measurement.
{"formula": "Ho2O2(SO4)", "space_group": "C2/c", "property": "electric field gradients and quadrupole couplings", "method": {"name": "r²SCAN", "program": "our DFT code", "known_error": "In our tests on 74 crystals, 83 quadrupole couplings of various elements lay typically 10% from the measured ones, and within 25% four times in five, though small ones can be far off."}, "notes": ["The gradients are for atoms at rest. Vzz is the tensor's principal value of largest size. A coupling is the size of eQVzz/h, for the isotope's tabulated quadrupole moment Q (Stone, IAEA, INDC(NDS)-0833, 2021). A site's number counts its element's sites in the structure's order.", "Any hyperfine field from the 4f moments of Ho is left out.", "The remaining notes are on the crystal's structure and ground state.", "Ho is calculated as trivalent, with its 4f electrons held in the core, so their moment and levels are left out. Its PAW file is pslibrary's, regenerated with an added f projector that was set by agreement with VASP.", "The gap in r²SCAN is usually too narrow, but the 4f levels that are left out, above all Pr's and Tb's, can really lie inside a wide gap, and make the real one narrower still."], "caution": "Some of these results are doubtful; see the notes after them.", "structure": {"cell": {"a": 13.266, "b": 4.13, "c": 7.959, "beta": 108.04}, "sites": [["Ho", "8f", 0.1718, 0.0098, 0.0847], ["S", "4e", 0, 0.4449, 0.25], ["O", "8f", 0.0003, 0.2313, 0.4007], ["O", "8f", 0.0957, 0.3537, 0.7989], ["O", "8f", 0.245, 0.4801, 0.6229]], "relaxed_in": "r²SCAN", "starting_structure": "a calculated one from the Open Quantum Materials Database"}, "values": {"sites": {"Ho": {"Vzz_1e21_V_per_m2": null}, "S": {"Vzz_1e21_V_per_m2": 1.13, "asymmetry": 0.22, "isotope": "33S", "quadrupole_coupling_size_MHz": 1.9, "highest_NQR_line_MHz": 0.956}, "O1": {"Vzz_1e21_V_per_m2": 13.1, "asymmetry": 0.4, "Vzz_axis": "towards a neighbouring S", "isotope": "17O", "quadrupole_coupling_size_MHz": 8.13, "highest_NQR_line_MHz": 2.37}, "O2": {"Vzz_1e21_V_per_m2": 12.9, "asymmetry": 0.1, "Vzz_axis": "towards a neighbouring S", "isotope": "17O", "quadrupole_coupling_size_MHz": 7.96, "highest_NQR_line_MHz": 2.38}, "O3": {"Vzz_1e21_V_per_m2": -1.68, "asymmetry": 0.84, "Vzz_axis": "at 33° to its shortest bond (to Ho)", "isotope": "17O", "quadrupole_coupling_size_MHz": 1.04, "highest_NQR_line_MHz": 0.282}}}, "ground_state": {"method": "r²SCAN", "program": "our DFT code", "energy_above_hull_meV_per_atom": 0, "magnetic_order_without_4f_moments": "none"}, "notes_on_the_results": {"notes": ["In 10²¹ V/m², Vzz comes out as +13.6 (asymmetry 0.22) at Ho. That isn't given as a value, since the 4f electrons are frozen as a round shell, which leaves out their own gradient.", "By Löwdin's projections, O1's p orbital along the axis of Vzz holds 1.44 electrons, and the two across it 1.78 each on average; O2's p orbital along the axis of Vzz holds 1.44 electrons, and the two across it 1.77 each on average; O3's p orbital along the axis of Vzz holds 1.69 electrons, and the two across it 1.65 each on average. These counts move charge from anions to cations, so they compare only between sites with like neighbours, and to about 0.03 electron. In our tests such counts followed large changes of a gradient, but not always those of about 10%.", "Where the asymmetry is near 1, Vzz's sign and axis say little."]}, "run_times": {"this_property": ["Our DFT code, r²SCAN single point with electric field gradients (18 atoms, 200 k-points): 9 s on 16 vCPUs (AMD EPYC).", "Our DFT code, r²SCAN single point (18 atoms, 200 k-points): 12 s on 16 vCPUs (AMD EPYC).", "Together these used 5.6 vCPU-minutes."]}}